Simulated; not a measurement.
{"formula": "Nb4Mn5Al", "space_group": "P4/mmm", "property": "optical response and colour of a metal", "method": {"name": "r²SCAN", "program": "dft", "known_error": "In our tests on 21 metals, its reflectance near 633 nm missed the measured one by 4 percentage points in the median, but by 19 to 28 in copper, TiN and AuAl₂, and in an earlier test by 38 in VN."}, "notes": ["The spectrum is that of independent particles, without local fields or spin–orbit coupling. The free electrons' damping isn't calculated, but taken as 0.1 eV. The transitions between bands are smeared by 0.1 eV, and their lifetimes, which would smooth peaks and dips, are left out.", "A reflectance is a flat surface's at normal incidence, and the colour is that of its mirror reflection in daylight. They and ε are means over polarisations. The film is free-standing and has that mean ε, and the sunlight is AM1.5G. The sphere is far smaller than the wavelength, and a value for a range is a mean over photon energy.", "These are the figures of the magnetic order that is given, and can change much with that order. The plasma energy and colour can be far off if the moments are false.", "The lowest plasmon is taken as the first energy at which ε₁ rises through zero with an ε₂ under 2, or under 5 if that zero is sharp. The strongest peak of energy loss can lie far higher. Over 8 eV ε₁ often grazes zero, so the plasmon can be many eV wide, and another zero could have counted. Its energy hasn't been tested against measurement.", "The remaining notes are on the crystal's structure and ground state.", "r²SCAN can give a metal moments that are too large, or that the real one lacks, and can choose the wrong order.", "r²SCAN's large moments on Mn made several metals' volumes over 5% too large in our tests."], "caution": "The crystal's structure or ground state is in some doubt; see the notes after the results.", "values": {"unscreened_plasma_energy_of_free_electrons_eV": 3.52, "least_unscreened_plasma_energy_over_polarisations_eV": 1.94, "polarisation_of_plasmon_and_onset": "across c", "lowest_plasmon_eV": 20.2, "interband_onset_eV": null, "reflectance_percent": {"450 nm": 58, "550 nm": 58, "633 nm": 59, "650 nm": 59}, "permittivity_at_633_nm": {"ε1": 5.5, "ε2": 33}, "interband_ε2": {"0.5 eV": 61, "0.75 eV": 47, "1 eV": 42, "1.25 eV": 36, "1.5 eV": 35, "2 eV": 32, "3 eV": 24, "5 eV": 14}, "colour_CIELAB": {"L*": 81, "a*": 0, "b*": 0, "C*": 1}, "sunlight_absorbed_by_an_opaque_piece_percent": 40, "daylight_through_a_10_nm_film_percent": 14, "width_of_hyperbolic_range_eV": 0.0, "absorption_of_a_small_sphere_in_water_um2_per_um3": {"400 to 700 nm": 9.2, "700 to 1350 nm": 3.4}, "mean_interband_ε2_from_800_to_2500_nm": 43}, "structure": {"cell": {"a": 3.056, "c": 15.652}, "sites": [["Nb", "2g", 0, 0, 0.0973], ["Nb", "2g", 0, 0, 0.2918], ["Mn", "1c", 0.5, 0.5, 0], ["Mn", "2h", 0.5, 0.5, 0.1955], ["Mn", "2h", 0.5, 0.5, 0.4012], ["Al", "1b", 0, 0, 0.5]], "relaxed_in": "r²SCAN", "starting_structure": "a calculated one from the Alexandria database"}, "ground_state": {"method": "r²SCAN", "program": "dft", "energy_above_hull_meV_per_atom": 104, "magnetic_order": "ferromagnetic", "kind_of_order_is_decided_in_this_method": false}, "notes_on_the_results": {"notes": ["The free electrons' plasma energy is 3.52 eV (4.1 across c and 1.9 along c). The plasmon is given for light polarised across c, where the crystal conducts best. That polarisation's ε₁ first rises through zero at 0.82 eV, but with an ε₂ of 46 that is too damped to count as a plasmon. The lowest zero that is sharp, or has little loss, is the plasmon at 20.20 eV.", "For light polarised across c, the ε₂ of the transitions between bands is already over 1 at 0.3 eV, the lowest energy that is looked at, so no onset is given. A clear window, in which it stays under 1 just above the plasmon, is looked for only where the plasmon lies under 5 eV.", "The absorption of a small sphere of it in water has no strong, clear peak between 0.5 and 5 eV, but rises to 35 μm² per μm³ by 5 eV. The sphere's plasmon needs ε₁ near −3.5 and a small ε₂.", "From 0.3 eV, the lowest energy that is looked at, to 0.81 eV, ε₁ is negative for one polarisation and positive for another, and that is the widest of several such stretches. But to count as hyperbolic it has to be larger in size than ε₂ in both, and no such range is 0.05 eV wide. Within that stretch it comes nearest at 0.30 eV, where ε is −115 + 132i across c and 41 + 108i along c.", "The remaining notes are on the crystal's structure and ground state.", "The magnetic order is undecided, since the lowest states are too close to rank with confidence."]}, "run_times": {"this_property": ["r²SCAN single point with independent-particle optics (10 atoms, 576 k-points, 288-point k-mesh for the optics, 160 bands, k·p interpolation between the k-points, spin-polarised): 3.5 min on 4 vCPUs (AMD EPYC)."]}}